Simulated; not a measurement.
{"material": "amorphous Ta₆₉Si₂₁Pb₁₀ oxide", "nominal_atomic_percent": {"O": 69.18, "Pb": 3.08, "Si": 6.47, "Ta": 21.26}, "how_its_cells_were_made": "The learned potential PET-MAD-S 1.6 cooled 6 melts of about 102 atoms (starting temperature 4000 to 4500 K) at 89 to 99 K/ps, with its pressure corrected to DFT's, to 45% of their starting temperature, and then to 300 K in a few ps. VASP, in r²SCAN+rVV10 without spin, then relaxed each glass's atoms and volume at 0 K. Springs kept the hot anions from pairing. So fast a quench leaves more disorder than a real glass has, and the composition may really crystallise or unmix.", "cell": "Number 6 of 6. One cell's values scatter about the glass's.", "atoms_in_the_cell": {"O": 71, "Pb": 4, "Si": 6, "Ta": 22}, "structure": {"method": "A learned potential's quench, last relaxed in r²SCAN+rVV10 by our DFT code.", "cubic_cell_side_angstrom": 11.604, "positions_angstrom": {"O": [[5.62, 11.17, 2.99], [8.66, 6.68, 11.35], [10.25, 9.66, 5.97], [1.29, 8.12, 6.97], [11.3, 3.9, 0.94], [1.02, 1.88, 1.84], [7.48, 1.97, 10.61], [6.91, 9.12, 3.05], [4.96, 3.0, 5.92], [9.98, 4.62, 3.13], [6.24, 9.45, 5.8], [8.29, 5.24, 6.93], [5.59, 3.53, 0.53], [1.48, 5.49, 11.1], [3.35, 5.75, 8.48], [9.88, 10.51, 11.56], [1.61, 10.56, 10.81], [0.2, 2.53, 5.01], [0.65, 7.61, 1.14], [4.99, 2.38, 9.14], [9.7, 1.64, 0.83], [4.51, 5.23, 3.0], [10.58, 9.16, 3.28], [3.62, 1.15, 7.51], [8.76, 4.16, 0.16], [8.53, 10.82, 7.51], [8.61, 10.82, 4.28], [0.32, 11.13, 2.1], [6.71, 9.09, 8.48], [1.62, 8.54, 3.81], [0.36, 3.41, 9.76], [4.85, 9.83, 0.31], [2.86, 3.46, 10.13], [10.75, 5.22, 5.69], [3.93, 9.39, 9.06], [3.55, 5.6, 5.82], [6.11, 0.56, 5.48], [6.83, 5.84, 1.76], [4.82, 2.69, 3.16], [0.33, 7.67, 10.12], [5.71, 5.16, 7.24], [10.05, 1.21, 9.8], [1.6, 1.59, 11.08], [10.91, 9.75, 8.41], [6.35, 4.51, 4.47], [7.5, 8.88, 0.6], [2.55, 3.6, 4.03], [1.35, 1.08, 8.59], [6.99, 2.54, 7.44], [2.31, 9.87, 1.43], [10.18, 2.14, 3.22], [7.42, 11.59, 0.96], [3.79, 10.27, 6.4], [2.76, 3.54, 1.27], [11.18, 11.4, 4.52], [8.57, 3.21, 5.34], [10.04, 7.24, 7.6], [10.78, 0.5, 7.23], [7.05, 4.82, 9.97], [0.41, 5.8, 8.16], [3.31, 0.71, 1.45], [7.74, 11.01, 9.96], [9.56, 5.14, 9.42], [2.72, 7.9, 11.09], [2.17, 1.01, 3.95], [10.46, 3.32, 7.53], [1.98, 3.48, 7.48], [5.94, 11.38, 7.99], [3.74, 0.19, 10.3], [4.6, 7.55, 7.07], [7.72, 3.22, 2.42]], "Pb": [[1.33, 6.7, 5.2], [8.43, 7.36, 2.05], [1.99, 11.53, 6.35], [8.83, 8.71, 10.37]], "Si": [[7.28, 10.6, 8.5], [1.31, 7.1, 11.31], [10.12, 10.63, 7.29], [4.34, 5.98, 7.23], [10.1, 10.19, 4.44], [8.5, 5.27, 10.63]], "Ta": [[9.5, 3.32, 1.67], [6.13, 4.28, 2.26], [4.2, 4.26, 4.56], [6.99, 4.05, 6.23], [5.0, 9.33, 7.38], [11.2, 1.9, 8.58], [6.21, 3.18, 10.4], [3.33, 9.69, 10.78], [1.83, 4.6, 8.82], [8.87, 0.38, 11.28], [5.47, 1.45, 7.0], [3.08, 2.23, 2.63], [1.65, 0.1, 0.8], [0.25, 1.24, 3.57], [6.36, 10.15, 1.44], [6.72, 10.58, 4.42], [0.79, 9.11, 2.34], [0.01, 7.96, 8.26], [3.06, 1.61, 9.39], [10.25, 3.65, 4.72], [10.06, 5.26, 7.61], [1.26, 3.48, 0.08]]}}, "density": {"method": "The volume that VASP's r²SCAN+rVV10 gave after the learned potential's quench.", "known_error": "It was 4% from the measured density (root mean square) in 45 oxide glasses and dense films.", "g_per_cm3": 6.5}, "thermal_conductivity": {"method": "Calculated by the harmonic theory of Allen and Feldman, in r²SCAN+rVV10 without spin, by our plane-wave PAW DFT code. That relaxed the cell's atoms again at its volume, to 0.003 eV/Å, and found its force constants by perturbation theory, at 500 eV and Γ. They were interpolated to 4×4×4 wavevectors, with the long-ranged forces of the Born charges. A mode's diffusivity sums its couplings to the others by the heat flux, and we gave that sum's delta function a Gaussian's standard deviation of 1.1 meV, which is four spacings of the lower half of the modes. The modes have Bose–Einstein statistics, and the structure is frozen at every temperature. Anharmonicity, the long free paths of sound waves, any electrons' heat and a film's interfaces are left out.", "known_error": "It usually reads low, and it failed its check on films. For about 55 bulk oxide glasses at room temperature, it gave a median 0.8 of the measured value, and 0.65 to 1.1 for eight in ten. About a quarter of those were measured as diffusivities, which we multiplied by our own heat capacities. For 19 oxide and nitride films the median was 0.8 too, but that range was 0.5 to 1.6, and it predicted the changes between one laboratory's films no better than assuming none. In–Zn and In–Ga–Zn oxides read 0.45 to 0.75, and no oxide of Hf or Zr could be checked. Other temperatures are nearly unchecked, and the cold values can be much lower still, as Si₃N₄'s was at 100 K.", "at_300_k_w_per_m_k": 0.526, "along_x_y_and_z_at_300_k_w_per_m_k": [0.497, 0.503, 0.579], "by_temperature_w_per_m_k": {"100 K": 0.279, "150 K": 0.372, "200 K": 0.439, "250 K": 0.489, "300 K": 0.526, "400 K": 0.577, "500 K": 0.608, "600 K": 0.628}}, "dielectric_response": {"method": "Perturbation theory in r²SCAN+rVV10 by our DFT code, on a shifted 2×2×2 mesh, with the ions' part from the harmonic modes at Γ. One soft mode can dominate that part in a cell.", "known_error": "These weren't themselves checked against measurements. In 356 oxide cells both constants were a median 2% above those of a method in VASP, whose static constant erred by about 25% against measured oxides. That one was 1.6 to 1.8 times too high for five of nine films with much La or Zr, and only 0.4 to 0.6 of the four highest measured constants, those of Nb₂O₅, SrTa₂O₆, LaLuO₃ and a bismuth borate.", "electronic_dielectric_constant": 3.68, "static_dielectric_constant": 13.1, "mean_born_charges_e": {"O": -2.26, "Pb": 3.11, "Si": 3.94, "Ta": 5.67}}, "run_times": ["r²SCAN+rVV10 relaxation, perturbation theory with a field and Allen–Feldman sums in our DFT code (103 atoms): 724 s on 16 vCPUs (AMD EPYC)."]}